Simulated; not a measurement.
{"formula": "Cu3O2(AsO4)", "space_group": "Cmc2_1", "property": "piezoelectric response", "method": {"name": "r²SCAN, from the Berry phases and stresses of strained cells, the Born charges and the vibrations at Γ, at 0 K, with those charges from Berry phases, and with the electronic permittivity in HSE06, in its magnetic order", "program": "dft", "known_error": "In our tests of r²SCAN on three crystals like wurtzite, d₃₃ was 2 to 20% from the measured one, and a soft crystal's coefficients, or those whose electrons' and atoms' parts largely cancel, can be much further off; none of those tests was on a magnet."}, "notes": ["Perturbation theory here doesn't take r²SCAN with spin, so the electronic permittivity, on which k² and g rest in part, is HSE06's. In our tests HSE06's electronic permittivity was 5% below the measured one in MnO, and 7 to 25% below PBEsol+U's in four oxides.", "The coefficients are the independent ones of one domain, in Voigt's notation, with x along a and y in the plane of a and b. e is for a held strain, and d for a free crystal. Both change sign in the inverted crystal.", "The remaining notes are on the crystal's structure and ground state.", "r²SCAN can choose the wrong magnetic order, or give one to a crystal that really has none."], "caution": "The crystal's structure or ground state is in some doubt; see the notes after the results.", "structure": {"cell": {"a": 8.083, "b": 11.538, "c": 5.214}, "sites": [["Cu", "4a", 0, 0.0077, 0], ["Cu", "8b", 0.1875, 0.3745, 0.1351], ["As", "4a", 0, 0.3009, 0.5831], ["O", "4a", 0, 0.3249, 0.9054], ["O", "4a", 0, 0.421, 0.3827], ["O", "8b", 0.1552, 0.0153, 0.7479], ["O", "8b", 0.17, 0.2328, 0.4738]], "relaxed_in": "r²SCAN", "starting_structure": "a calculated one from the Alexandria database"}, "values": {"largest_longitudinal_e_C_per_m2": 0.66, "largest_longitudinal_d_pC_per_N": 2.7, "largest_shear_d_pC_per_N": 3.0, "size_of_hydrostatic_d_pC_per_N": 5.2, "largest_longitudinal_g_mV_m_per_N": 24.7, "largest_thickness_coupling_k2_percent": 2.2, "largest_shear_thickness_coupling_k2_percent": 0.1, "largest_clamped_film_e31f_C_per_m2": 0.46, "largest_harvesting_figure_GPa": 2.0, "e_C_per_m2": {"e15": -0.01, "e24": 0.01, "e31": 0.71, "e32": 0.12, "e33": 0.66}, "d_pC_per_N": {"d15": -0.3, "d24": 0.7, "d31": 2.7, "d32": -0.3, "d33": 2.7}, "elastic_constants_GPa": {"C11": 198, "C12": 31.6, "C13": 65.4, "C22": 56.2, "C23": 18.8, "C33": 177, "C44": 21.8, "C55": 41.2, "C66": 26.4}}, "ground_state": {"method": "r²SCAN", "program": "dft", "energy_above_hull_meV_per_atom": 70, "magnetic_order": "antiferromagnetic", "kind_of_order_is_decided_in_this_method": false}, "notes_on_the_results": {"notes": ["The longitudinal e is largest in size along c, at +0.66 C/m². Of that, −0.19 comes from the electrons with the atoms held, and +0.85 from the atoms' shifts, to which the vibration at 750 cm⁻¹ (87% O and 13% As, by kinetic energy) gives +0.46.", "A plate's most nearly longitudinal thickness vibration has a coupling k² of up to 2.2%, with the plate's normal along c. Along it, the static permittivity with the cell held is 12.1, and the stiffness against stretching is 177 GPa. A shear thickness vibration's k² is up to 0.1%, with the normal along (x, y, z) = (0.00, 0.92, 0.39). Its motion is along (x, y, z) = (0.00, −0.64, 0.77), with an e of 0.06 C/m² in size and a stiffness at zero field of 33.3 GPa. The static permittivity along that normal is 10.5.", "In a film that its substrate holds in the plane, the transverse coefficient e₃₁,f, which is the charge on its faces for a stretch in the plane, is up to 0.46 C/m² in size, with the film's normal along c. With that normal, e₃₁,f is +0.46 C/m² for a stretch along (x, y, z) = (1.00, 0.00, 0.00), against +0.05 for one across that. Of the +0.46, +0.10 comes from the electrons with the atoms held, and +0.36 from the atoms' shifts, to which the vibration at 103 cm⁻¹ (74% Cu and 20% O, by kinetic energy) gives +0.49. The harvesting figure e₃₁,f²/ε is up to 2.0 GPa, with the normal along c, where the film's relative permittivity is 12.4.", "In size, the largest longitudinal d is 2.7 pC/N, along c. The largest voltage coefficient g of a plate with electrodes on its faces, which is d over the free crystal's permittivity, both along its normal, is 24.7 mV m/N, along c. The largest shear coefficient of any cut is 3.0 pC/N in size, with the field along c, and the shear in the plane normal to the field. The hydrostatic coefficient, which is the polarisation that an equal pressure on all sides gives, is 5.2 pC/N in size. For a field along the polar axis, in whichever sense gives the larger result, the least of the three principal strain coefficients is −0.3 pC/N. That is no further from zero than its error of 0.8 pC/N, so its sign isn't settled.", "For comparison, the crystal was relaxed again and calculated wholly in PBEsol, with a U of 7 eV on Cu. Its volume there is 1.3% larger. Its gap on the k-mesh is then 1.04 eV. That gives a largest longitudinal e of 1.10 C/m² and d of 7.5 pC/N. That relaxation, and any run in PBEsol with phonons or Berry phases, count in this record's times, but not in its values.", "The remaining notes are on the crystal's structure and ground state.", "The magnetic order is undecided, since the lowest states are too close to rank with confidence.", "The gap depends on the order: in r²SCAN and on the same k-points, another state, with a net moment of 2.0 μB per formula unit, has a gap that is 0.05 eV narrower.", "Without a U, the gap in r²SCAN of a compound with moments on an open d shell can be several times too narrow."]}, "run_times": {"this_property": ["r²SCAN finite-difference Γ-point phonons with their ground state (20 atoms, 90 k-points, spin-polarised): 11 min on 16 vCPUs (AMD EPYC).", "r²SCAN single point with Berry-phase polarisation, 42 runs (20 atoms, spin-polarised): from 29 s (175 k-points) to 4.3 min (252 k-points) on 16 vCPUs, summing to 68 min.", "HSE06 single point (20 atoms, 45 k-points, spin-polarised): 48 s on 16 vCPUs (AMD EPYC).", "HSE06 DFPT permittivity and Born charges with their ground state (20 atoms, 45 k-points, further k-points of its own for the field's response, spin-polarised): 14 min on 32 vCPUs (Intel Xeon).", "PBEsol+U single point, 4 runs (20 atoms, spin-polarised): from 14 s (24 k-points, light settings) to 42 s (48 k-points) on 4 vCPUs (Intel Xeon), summing to 1.9 min.", "PBEsol+U single point (20 atoms, 192 k-points, spin-polarised): 54 s on 16 vCPUs (Intel Xeon).", "PBEsol+U search for the lowest filling of the orbitals, 2 runs (20 atoms, 12 k-points, spin-polarised, light settings): 33 to 44 s each on 4 vCPUs (Intel Xeon).", "PBEsol+U relaxation (20 atoms, 48 k-points, spin-polarised, 6 steps): 22 s on 16 vCPUs (Intel Xeon).", "PBEsol+U single point with band energies, 3 runs (20 atoms, 192 k-points, spin-polarised): from 40 s (bands at 105 k-points) to 72 s (bands at 95 k-points) on 16 vCPUs, summing to 2.6 min.", "PBEsol+U DFPT Γ-point phonons, permittivity and Born charges with their ground state (20 atoms, 90 k-points, further k-points of its own for the field's response, spin-polarised): 5.5 min on 16 vCPUs (Intel Xeon).", "PBEsol+U single point with Berry-phase polarisation, 7 runs (20 atoms, 175 k-points, spin-polarised): 34 s to 2.7 min each on 16 vCPUs (Intel Xeon), summing to 8.8 min.", "Together these used 34 vCPU-hours."]}}